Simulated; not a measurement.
{"formula": "CsAg4Mn3Cl12", "space_group": "R32", "property": "relaxed structure and formation energy", "method": {"name": "r²SCAN+U+rVV10 (U = 1.7 eV on Mn)", "program": "dft", "known_error": "On oxides and halides with a U in our tests, it missed measured formation enthalpies by 0.03 eV per atom and volumes by 2% on average. Its competing phases and elements may have used any of our builds. Put on one zero, their energies agreed within 0.13 meV per atom in nine of ten, but about one magnetic run in fifty ended in another state."}, "notes": ["A learned potential took the relaxation's first steps, and DFT finished it. No distortion of lower symmetry was looked for, except any that an order of spins or orbitals brings, so the crystal may be unstable against one.", "The hull is built from a list of measured and predicted phases of these elements, in the same method. Most of those were relaxed by a learned potential and then loosely by DFT, which in a few left the potential's cell as it was.", "The energies of the metals with a U, and of O₂, F₂ and Cl₂, each have a shift that is fitted to measured formation enthalpies.", "The states at the Fermi level are averaged over about 0.1 eV.", "A label such as Ag1 counts that element's sites, in the structure's order.", "The formation energy is relative to bcc Cs, fcc Ag, Mn's fitted energy and Cl₂'s fitted energy.", "Our list of phases has no other structure of this formula, so none was compared.", "r²SCAN+U+rVV10 can choose the wrong magnetic order, or give one to a crystal that really has none."], "caution": "Some of these results are doubtful; see the notes after them.", "structure": {"cell": {"a": 14.553, "c": 8.617}, "sites": [["Cs", "3a", 0, 0, 0], ["Ag", "3b", 0, 0, 0.5], ["Ag", "9e", 0.4276, 0, 0.5], ["Mn", "9d", 0.5698, 0, 0], ["Cl", "9e", 0.6006, 0, 0.5], ["Cl", "9e", 0.8311, 0, 0.5], ["Cl", "18f", 0.0831, 0.249, 0.1634]], "relaxed_in": "r²SCAN+U+rVV10 (U = 1.7 eV on Mn)", "before_relaxation": {"source": "a calculated one from the Alexandria database", "space_group": "R32", "cell": {"a": 14.596, "c": 9.435}, "sites": [["Cs", "3a", 0, 0, 0], ["Ag", "3b", 0, 0, 0.5], ["Ag", "9e", 0.34, 0, 0.5], ["Mn", "9d", 0.5857, 0, 0], ["Cl", "9e", 0.6, 0, 0.5], ["Cl", "9e", 0.8264, 0, 0.5], ["Cl", "18f", 0.0844, 0.2319, 0.2003]]}}, "values": {"formation_energy_eV_per_atom": -1.159, "energy_above_hull_meV_per_atom": 98, "band_gap_eV": 0.0, "states_at_fermi_level_per_eV_per_atom": 0.46, "unenhanced_sommerfeld_coefficient_mJ_per_K2_per_mol_of_atoms": 1.08, "density_g_per_cm3": 3.64, "volume_Å3_per_atom": 26.34, "magnetic_order": "ferromagnetic", "kind_of_order_is_decided_in_this_method": true, "net_moment_μB_per_formula_unit": 14.0, "dimensions_of_bonding": 3, "is_polar": false, "nearest_neighbours_Å": {"Mn–Cl": 2.43, "Ag–Cl": 2.46, "Cs–Cl": 3.49}, "neighbours": {"Cs": "6 Cl at 3.49 Å", "Ag1": "3 Cl at 2.46 Å [AgCl₃ trigonal plane]", "Ag2": "5 Cl (2 at 2.51, 1 at 2.52 and 2 at 3.07 Å)", "Mn": "6 Cl (2 at 2.43, 2 at 2.52 and 2 at 2.53 Å) [MnCl₆ octahedron, angles 83 to 96°]", "Cl1 and Cl2": "2 Mn at 2.52 to 2.53 Å and 1 Ag at 2.46 to 2.52 Å", "Cl3": "1 Mn at 2.43 Å, 2 Ag at 2.51 and 3.07 Å and 1 Cs at 3.49 Å"}, "shortest_distances_of_other_pairs_Å": {"Ag–Ag": 3.73, "Mn–Mn": 3.77}, "lowest_mixture_of_other_formulas": [{"formula": "MnCl2", "space_group": "R-3m", "share_of_atoms": 0.375, "formation_energy_eV_per_atom": -1.635, "structure_is_from": "the Materials Project"}, {"formula": "Ag5Cl6", "space_group": "C2/m", "share_of_atoms": 0.275, "formation_energy_eV_per_atom": -0.605, "structure_is_from": "Alexandria"}, {"formula": "Cs2AgMnCl6", "space_group": "Fm-3m", "share_of_atoms": 0.25, "formation_energy_eV_per_atom": -1.665, "structure_is_from": "Alexandria"}, {"formula": "AgCl", "space_group": "Fm-3m", "share_of_atoms": 0.1, "formation_energy_eV_per_atom": -0.617, "structure_is_from": "the Materials Project"}], "energy_above_that_mixture_meV_per_atom": 98}, "notes_on_the_results": {"notes": ["The crystal's relaxation moved far from the starting structure.", "Through its 3 Cl, Ag1 shares corners with 6 Mn. Through its 5 Cl, Ag2 shares edges with 2 Ag, and corners with 6 Mn. Through its 6 Cl, Mn shares edges with 2 Mn, and corners with 8 Ag. That count leaves out Cs.", "Occupations of the d shells' natural orbitals, out of 1 for each spin, with U = 1.7 eV on Mn: Mn, majority 1.00 × 3, 0.99, 0.92 and minority 0.12, 0.10, 0.03 × 3.", "The electrons with a U may settle in several states, and this is the lowest that a search found in this cell.", "Its Fermi level lies about 0.1 eV below a gap of about 2.9 eV, with 1 hole between them for every 20 atoms. A functional without exact exchange, or a high symmetry, can spread out a carrier that the real crystal traps.", "The crystal comes out as a metal with its U, which suits insulators: a U favours moments, and an order of charges or orbitals that would open a gap can be missed."]}, "run_times": {"relaxation_and_ground_state": ["The learned potential PET-OMat, first guess at the structure, which DFT may not use (20 atoms): 6 s on 4 vCPUs (AMD EPYC).", "r²SCAN+U+rVV10 single point, 4 runs (20 atoms, 3×3×3 k-mesh, spin-polarised): from 50 s (light settings) to 83 s on 4 vCPUs (Intel Xeon), summing to 4.0 min.", "r²SCAN+U+rVV10 single point, 20 runs (spin-polarised): from 6 s (20 atoms, 32 k-points, light settings) to 6.0 min (40 atoms, 108 k-points) on 16 vCPUs, summing to 15 min.", "r²SCAN+U+rVV10 search for the lowest filling of the orbitals, 2 runs (20 atoms, 4 k-points, spin-polarised, light settings): 82 to 93 s each on 4 vCPUs (Intel Xeon).", "r²SCAN+U+rVV10 relaxation, 2 runs (20 atoms, 80 k-points, spin-polarised): 46 s (2 steps) and 2.8 min (15 steps) on 16 vCPUs (Intel Xeon).", "r²SCAN+U+rVV10 single point with band energies, 2 runs (20 atoms, 6×6×6 k-mesh, spin-polarised): 68 s (bands at 9 k-points) and 99 s (bands at 65 k-points) on 16 vCPUs (Intel Xeon).", "Together these used 6.1 vCPU-hours."]}}